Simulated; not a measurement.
{"formula": "Sr2Pt4GaSi3", "space_group": "P-4m2", "property": "orbital make-up of the electronic states", "method": {"name": "r²SCAN, with Löwdin's projections of the states", "program": "our DFT code", "known_error": "In our tests on 61 crystals, our DFT code and VASP agreed within 0.05 eV on a centre and 1 point on a share nine times in ten, but another choice of orbitals often changes a share by 10 to 60% of itself, and typically moves a centre by 0.1 eV, or by 0.3 for an early metal's d and 0.7 for a metal's p."}, "notes": ["Our DFT code projects the states on free atoms' orbitals, made orthogonal by Löwdin's method, and our own script averages over energy, so counts and shares are approximate.", "A shell's centre is the mean energy of the middle 80% of its filled states, over all its element's atoms, and its marks are the means around their 10% and 90% points. Its count includes its share of the bonds, so a formally empty shell has one too.", "Energies are from the Fermi level, and states are counted down to −12 eV, or −17 for Ga 4s, Ga 4p and Si 3p. A shell may have gaps between its marks, so its centre is a mean and needn't be a level. Weight in a distant band can pull a mark far out, and the centre too.", "Densities of states are of both spins, and are converged to about 5%, except beside narrow peaks and in dips. Those at the Fermi level are averaged over about 0.1 eV, so beside a steep edge they take in its tail.", "The rest of the states lies in shells that aren't named, such as most elements' outer s, or in no orbital, as between the atoms. Most metals' empty p shells aren't projected on, so their neighbours' counts and shares take in part of that weight.", "The empty d shell of Sr is projected on for the shares, and not for the counts.", "The d shell of Sr is wide enough to take in part of the neighbours' states, so its weight at the Fermi level can be too high.", "These states are calculated without spin–orbit coupling, which would split Pt 5d."], "values": {"filled_shells": {"Pt 5d": {"electrons_per_atom": 9.1, "centre_eV": -3.98, "lower_mark_eV": -5.8, "upper_mark_eV": -2.1}, "Ga 4s": {"electrons_per_atom": 1.3, "centre_eV": -6.72, "lower_mark_eV": -9.6, "upper_mark_eV": -1.6}, "Ga 4p": {"electrons_per_atom": 2.3, "centre_eV": -3.55, "lower_mark_eV": -8.1, "upper_mark_eV": -0.3}, "Si 3p": {"electrons_per_atom": 3.0, "centre_eV": -3.8, "lower_mark_eV": -6.5, "upper_mark_eV": -0.5}}, "states_at_the_fermi_level_per_eV_per_atom": 0.5, "mean_states_per_eV_per_atom_in_ranges_from_the_fermi_level": {"−1.5 to 0 eV": 0.44, "−0.3 to 0 eV": 0.52, "0 to 0.3 eV": 0.44, "0 to 1.5 eV": 0.37}, "shares_at_the_fermi_level_percent": {"Si 3p": 30, "Pt 5d": 27, "Sr 4d": 20, "Ga 4p": 10, "Ga 4s": 1, "the rest": 13}, "states_at_the_fermi_level_per_eV_per_atom_of_its_element": {"Sr 4d": 0.51, "Pt 5d": 0.33, "Ga 4s": 0.043, "Ga 4p": 0.49, "Si 3p": 0.49}}, "structure": {"cell": {"a": 4.331, "c": 9.933}, "sites": [["Sr", "2g", 0, 0.5, 0.2522], ["Pt", "1a", 0, 0, 0], ["Pt", "1b", 0.5, 0.5, 0], ["Pt", "2g", 0, 0.5, 0.6307], ["Ga", "1c", 0.5, 0.5, 0.5], ["Si", "1d", 0, 0, 0.5], ["Si", "2g", 0, 0.5, 0.8766]], "relaxed_in": "r²SCAN", "starting_structure": "a calculated one from the Alexandria database"}, "ground_state": {"method": "r²SCAN", "program": "our DFT code", "energy_above_hull_meV_per_atom": 20, "magnetic_order": "none"}, "notes_on_the_results": {"notes": ["Within 1.5 eV of the Fermi level the density of states, per eV and atom and averaged over about 0.1 eV, is highest (0.63) at −0.45 eV. It stays above half of that from −0.97 to +1.43 eV. Within 1.5 eV of the Fermi level it is lowest (0.29) at the upper end of that range."]}, "run_times": {"this_property": ["Our DFT code, r²SCAN single point with density of states, 2 runs (10 atoms, 256 k-points, 1,575-point k-mesh for the density of states): 27 s each on 16 vCPUs (AMD EPYC).", "Of these, the runs added for the analysis of the shells (methods run: r²SCAN) used 7.2 vCPU-minutes.", "Of these, the runs added for the analysis of the Fermi level (methods run: r²SCAN) used 7.2 vCPU-minutes.", "A calculation may also rest on runs that weren't added for it."]}}